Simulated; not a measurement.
{"formula": "C22H20F12HgN4P2", "space_group": "P-1", "property": "band gap", "method": {"name": "HSE06, without phonons or spin–orbit coupling, but for the values that name the coupling", "program": "dft", "known_error": "In our tests on crystals of molecules or rare-gas atoms, HSE06's gap was 2 to 4.6 eV narrower than our G₀W₀'s and 3.8 narrower than one measured band gap, though 0.3 above one edge of absorption."}, "notes": ["The change that spin–orbit coupling makes to the gap is from HSE06 made self-consistent with it.", "Coordinates of k are in the reciprocal axes of the conventional cell."], "structure": {"cell": {"a": 8.283, "b": 9.363, "c": 9.555, "alpha": 62.85, "beta": 63.55, "gamma": 72.7}, "sites": [["N", "2i", 0.1995, 0.9922, 0.2115], ["N", "2i", 0.289, 0.1729, 0.9599], ["H", "2i", 0.027, 0.0689, 0.5647], ["H", "2i", 0.0506, 0.5113, 0.8311], ["H", "2i", 0.1822, 0.8113, 0.4458], ["H", "2i", 0.2203, 0.1332, 0.6424], ["H", "2i", 0.2373, 0.4276, 0.2155], ["H", "2i", 0.3053, 0.5947, 0.316], ["H", "2i", 0.3558, 0.0403, 0.3116], ["H", "2i", 0.3817, 0.3757, 0.7481], ["H", "2i", 0.4256, 0.1988, 0.7064], ["H", "2i", 0.4738, 0.2698, -0.0126], ["Hg", "1a", 0, 0, 0], ["C", "2i", 0.0249, 0.4415, 0.7802], ["C", "2i", 0.0498, 0.747, 0.3362], ["C", "2i", 0.0965, 0.8678, 0.3703], ["C", "2i", 0.1184, 0.2276, 0.677], ["C", "2i", 0.1379, 0.5253, 0.244], ["C", "2i", 0.1548, 0.3185, 0.7393], ["C", "2i", 0.1785, 0.0558, 0.0616], ["C", "2i", 0.1764, 0.62, 0.3003], ["C", "2i", 0.3244, 0.2702, 0.778], ["C", "2i", 0.3218, 0.0702, 0.2043], ["C", "2i", 0.3789, 0.1835, 0.0453], ["P", "2i", 0.3489, 0.7401, 0.7149], ["F", "2i", 0.131, 0.7466, 0.7816], ["F", "2i", 0.3375, 0.9157, 0.5653], ["F", "2i", 0.3225, 0.8287, 0.8371], ["F", "2i", 0.3591, 0.5655, 0.8632], ["F", "2i", 0.375, 0.6535, 0.5916], ["F", "2i", 0.435, 0.2625, 0.3526]], "relaxed_in": "r²SCAN+rVV10", "starting_structure": "a measured one from the Crystallography Open Database"}, "values": {"band_gap_eV": 4.75, "gap_type": "indirect, but nearly direct", "valence_top_at": "zone-boundary point k = (0, 0.5, 0.5)", "conduction_bottom_at": "zone-boundary point k = (0.5, 0.5, 0)", "least_direct_gap_eV": 4.77, "least_direct_gap_at": "zone-boundary point k = (0.5, 0, 0)", "band_gap_with_spin_orbit_eV": 4.69, "least_direct_gap_with_spin_orbit_eV": 4.71}, "ground_state": {"method": "r²SCAN+rVV10", "program": "dft", "energy_above_hull_meV_per_atom": 183, "band_gap_eV": 3.96, "band_gap_with_spin_orbit_eV": 3.9, "magnetic_order": "none"}, "run_times": {"this_property": ["HSE06 single point with band energies, 2 runs (61 atoms): 45 s (8 k-points, bands at 3 k-points) and 56 s (12 k-points, bands at 6 k-points) on 16 vCPUs (Intel Xeon).", "HSE06+SOC single point with band energies (61 atoms, 8 k-points, bands at 3 k-points): 5.0 min on 32 vCPUs (Intel Xeon).", "Together these used 3.1 vCPU-hours."]}}